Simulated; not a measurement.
{"material": "ErBi on diamond(110)", "family": "contacts to diamond", "design": {"semiconductor": "diamond", "face": "(110)", "contact": "ErBi", "termination": null}, "name": "ErBi on diamond(110)", "semiconductor": "diamond", "semiconductor_face": "(110)", "contact": "ErBi", "contact_structure": "relaxed from COD 1539423", "contact_space_group": "Fm-3m", "spin": "none, so any magnetic order is left out", "terminating_element": null, "segregated_element": null, "method": "Periodic cells of alternating semiconductor and contact, each with two interfaces and its own orientation of the contact, which takes the strain. The learned potential PET-MAD chose each cell's endings and arrangement. Our DFT code then relaxed all but the semiconductor's middle in r²SCAN (PAW, 480 eV). A barrier joins r²SCAN's Fermi level to the bulk's HSE06 band edges through the electrostatic potential in that middle, with spin–orbit coupling in the valence edge. It and the interface energy are means of the cell's two interfaces. The interface energy is against the bulk semiconductor and the strained contact, whose strain energy is the learned potential's, at the chemical potentials given, which are in the middle of any range that is left free, and against the pure element for any added atoms. That with no reservoir has each cell at the potentials that favour it least, of those that the two crystals allow. A relaxation has settled once its forces are under 0.12 eV/Å and the next step promises under 0.03 eV, or once they are under 0.35 eV/Å and two steps have gained under 0.03 eV.", "check_against_measurements": {"summary": "This method failed its comparison with measurements on such contacts. Against published hole barriers of 38 contacts on bare or terminated diamond, it was 0.62 eV off (root mean square), and 0.31 eV too high on average. The difference between two contacts or terminations was 0.66 eV off, which ties with the 0.67 eV of predicting none. Compounds and interface energies are unchecked. That comparison came before terminated faces were made to keep their order, and a rerun of most of those cases was no better. The calculated gap is 5.30 eV, against a measured 5.47 (as quoted by Baumann and Nemanich, Journal of Applied Physics 83, 2072, 1998). So these values are this method's, and aren't known to be a real contact's.", "properties": {}}, "known_limit": "Where our DFT code holds a lanthanide's 4f shell in the core, it uses pslibrary's PAW files with an added f projector. That projector was set by agreement with VASP, so a repeat in VASP isn't wholly independent.", "notes": ["with one cell, the barrier is that of the arrangement found, and another search could give a different one", "the 4f electrons of Er are held in the core, as for a trivalent atom", "every interface is clean and at 0 K; the search lets the outer 3 to 4 Å of each crystal mix, which for a reactive metal can take up most or all of the contact, as that may be only 11 Å thick", "the search is short and can miss the lowest arrangement, and the barriers have no image lowering or band bending", "the k-mesh is shifted to leave out the zone's centre, so states at a band's very edge aren't sampled; a negative barrier means that the Fermi level lies in the band, and its size is rough", "VASP supplied the band edges' small steps from the k-mesh to the true extrema, and the spin–orbit shift", "the learned potential was given Y in place of Er"], "electron_barrier_eV": 4.13, "hole_barrier_eV": 1.16, "hse06_band_gap_eV": 5.3, "interface_energy_J_per_m2": 4.4, "interface_energy_with_no_reservoir_J_per_m2": 4.71, "values_are": "means over the cells", "cells_without_a_result": 0, "barrier_standard_error_eV": 0.14, "barrier_standard_error_is": "from the 0.14 eV by which such a contact's cells usually scatter", "chemical_potentials_against_the_elements_eV": {"C": 0.0, "Er": -1.06, "Bi": -1.06}, "cells": [{"contact_face": "(110)", "contact_strains_percent": [-1.4, -1.4], "area_angstrom2": 26.9, "formula": "C72Bi6Er7", "electron_barrier_eV": 4.13, "hole_barrier_eV": 1.16, "interface_energy_J_per_m2": 4.4, "k_mesh": [6, 4, 1], "largest_force_eV_per_angstrom": 0.181, "relaxation_settled": true, "thickest_mixed_layer_angstrom": 0.0, "contact_atoms": 13, "contact_atoms_over_3.6_angstrom_from_the_semiconductors": 9, "structure_from_the_learned_potential": {"lattice_angstrom": [[2.518, 3.561, 0.0], [-5.035, 3.561, 0.0], [-1.337, -2.182, 30.598]], "species": ["Er", "Bi", "Bi", "Er", "Er", "C", "C", "C", "C", "C", "C", "C", "C", "C", "C", "C", "C", "C", "C", "C", "C", "C", "C", "C", "C", "C", "C", "C", "C", "C", "C", "C", "C", "C", "C", "C", "C", "C", "C", "C", "C", "C", "C", "C", "C", "C", "C", "C", "C", "C", "C", "C", "C", "C", "C", "C", "C", "C", "C", "C", "C", "C", "C", "C", "C", "C", "C", "C", "C", "C", "C", "C", "C", "C", "C", "C", "C", "Er", "Bi", "Bi", "Er", "Er", "Bi", "Er", "Bi"], "cartesian_positions_angstrom": [[-1.924, 4.292, -12.697], [0.627, 2.514, -11.991], [-3.036, 2.395, -10.552], [-0.205, 0.648, -8.747], [-1.488, 3.95, -8.51], [0.007, 2.631, -6.982], [-3.762, 5.333, -6.973], [-1.279, 1.805, -6.926], [-2.515, 6.193, -6.94], [-2.528, 2.624, -6.839], [-1.254, 5.445, -6.804], [0.008, 3.564, -5.691], [-3.779, 4.442, -5.687], [1.258, 4.438, -5.681], [-0.01, 0.016, -5.678], [-1.259, 4.436, -5.659], [-2.514, 3.581, -5.649], [0.002, 2.666, -4.421], [1.254, 1.779, -4.416], [-1.26, 1.779, -4.414], [-2.525, 6.234, -4.415], [-1.262, 5.341, -4.397], [-2.52, 2.67, -4.397], [-2.518, 3.561, -3.147], [-1.259, 4.451, -3.147], [-2.518, 7.121, -3.147], [-3.777, 4.451, -3.147], [0.0, 3.561, -3.147], [-1.259, 0.89, -3.147], [-1.259, 5.341, -1.888], [-2.518, 2.67, -1.888], [-3.777, 5.341, -1.888], [-2.518, 6.231, -1.888], [-1.259, 1.78, -1.888], [0.0, 2.67, -1.888], [-2.518, 3.561, -0.629], [-1.259, 4.451, -0.629], [-2.518, 7.121, -0.629], [-3.777, 4.451, -0.629], [0.0, 3.561, -0.629], [1.259, 4.451, -0.629], [-1.259, 5.341, 0.629], [-2.518, 2.67, 0.629], [-3.777, 5.341, 0.629], [-2.518, 6.231, 0.629], [-1.259, 1.78, 0.629], [0.0, 2.67, 0.629], [-2.518, 3.561, 1.888], [-1.259, 4.451, 1.888], [-2.518, 7.121, 1.888], [-3.777, 4.451, 1.888], [0.0, 3.561, 1.888], [1.259, 4.451, 1.888], [-1.259, 5.341, 3.147], [-2.518, 2.67, 3.147], [-3.777, 5.341, 3.147], [-2.518, 6.231, 3.147], [-1.259, 1.78, 3.147], [0.0, 2.67, 3.147], [2.516, 3.553, 4.402], [-1.257, 4.451, 4.408], [-3.782, 4.445, 4.403], [1.262, 4.453, 4.407], [0.003, 3.568, 4.407], [-2.518, 3.56, 4.413], [-2.518, 6.208, 5.654], [1.255, 1.789, 5.674], [-1.258, 5.342, 5.672], [0.005, 2.674, 5.666], [-2.523, 2.676, 5.693], [-1.254, 1.804, 5.689], [-3.796, 4.388, 6.894], [-5.033, 3.534, 6.874], [1.296, 4.396, 6.879], [-0.008, 3.641, 6.901], [-1.27, 4.456, 6.939], [-2.521, 3.599, 6.968], [-1.311, 6.073, 8.73], [0.007, 2.11, 8.618], [-1.952, 3.87, 11.132], [0.57, 2.066, 11.711], [-3.231, 2.097, 13.452], [-0.718, 0.315, 13.844], [0.542, 2.103, 16.237], [-1.976, 3.877, 15.692]]}, "structure_relaxed_in_r2scan": {"lattice_angstrom": [[2.518, 3.561, 0.0], [-5.035, 3.561, 0.0], [-1.578, -1.917, 30.41]], "species": ["Er", "Bi", "Bi", "Er", "Er", "C", "C", "C", "C", "C", "C", "C", "C", "C", "C", "C", "C", "C", "C", "C", "C", "C", "C", "C", "C", "C", "C", "C", "C", "C", "C", "C", "C", "C", "C", "C", "C", "C", "C", "C", "C", "C", "C", "C", "C", "C", "C", "C", "C", "C", "C", "C", "C", "C", "C", "C", "C", "C", "C", "C", "C", "C", "C", "C", "C", "C", "C", "C", "C", "C", "C", "C", "C", "C", "C", "C", "C", "Er", "Bi", "Bi", "Er", "Er", "Bi", "Er", "Bi"], "cartesian_positions_angstrom": [[-1.818, 4.203, -12.578], [0.702, 2.411, -12.113], [-3.064, 2.41, -10.477], [-0.1, 0.665, -8.711], [-1.388, 3.893, -8.492], [0.012, 2.607, -6.939], [-3.759, 5.345, -6.927], [-1.269, 1.815, -6.894], [-2.522, 6.199, -6.901], [-2.523, 2.603, -6.816], [-1.262, 5.454, -6.811], [0.006, 3.564, -5.688], [-3.779, 4.441, -5.678], [1.257, 4.431, -5.673], [-0.006, 0.016, -5.667], [-1.256, 4.435, -5.663], [-2.522, 3.592, -5.655], [-0.0, 2.661, -4.416], [1.258, 1.783, -4.411], [-1.264, 1.781, -4.407], [-2.519, 6.229, -4.406], [-1.256, 5.351, -4.398], [-2.516, 2.666, -4.396], [-2.518, 3.561, -3.147], [-1.259, 4.451, -3.147], [-2.518, 7.121, -3.147], [-3.777, 4.451, -3.147], [0.0, 3.561, -3.147], [-1.259, 0.89, -3.147], [-1.259, 5.341, -1.888], [-2.518, 2.67, -1.888], [-3.777, 5.341, -1.888], [-2.518, 6.231, -1.888], [-1.259, 1.78, -1.888], [0.0, 2.67, -1.888], [-2.518, 3.561, -0.629], [-1.259, 4.451, -0.629], [-2.518, 7.121, -0.629], [-3.777, 4.451, -0.629], [0.0, 3.561, -0.629], [1.259, 4.451, -0.629], [-1.259, 5.341, 0.629], [-2.518, 2.67, 0.629], [-3.777, 5.341, 0.629], [-2.518, 6.231, 0.629], [-1.259, 1.78, 0.629], [0.0, 2.67, 0.629], [-2.518, 3.561, 1.888], [-1.259, 4.451, 1.888], [-2.518, 7.121, 1.888], [-3.777, 4.451, 1.888], [0.0, 3.561, 1.888], [1.259, 4.451, 1.888], [-1.259, 5.341, 3.147], [-2.518, 2.67, 3.147], [-3.777, 5.341, 3.147], [-2.518, 6.231, 3.147], [-1.259, 1.78, 3.147], [0.0, 2.67, 3.147], [2.518, 3.557, 4.4], [-1.258, 4.451, 4.408], [-3.778, 4.442, 4.407], [1.261, 4.448, 4.406], [-0.002, 3.57, 4.4], [-2.515, 3.565, 4.413], [-2.518, 6.204, 5.655], [1.256, 1.791, 5.664], [-1.253, 5.342, 5.67], [0.01, 2.679, 5.66], [-2.519, 2.668, 5.692], [-1.251, 1.801, 5.686], [-3.795, 4.391, 6.876], [-5.03, 3.533, 6.874], [1.3, 4.393, 6.871], [-0.001, 3.645, 6.891], [-1.263, 4.444, 6.941], [-2.512, 3.627, 6.931], [-1.309, 6.079, 8.675], [-0.003, 2.116, 8.586], [-2.136, 4.065, 11.148], [0.398, 2.283, 11.616], [-3.385, 2.277, 13.446], [-0.863, 0.506, 13.689], [0.396, 2.267, 16.049], [-2.119, 4.055, 15.648]]}}], "notes_on_the_results": {"notes": ["the search could add or remove atoms at the chemical potentials given, as if from a reservoir, and the interface energy includes what that gained; had the two crystals been their only source, with pure elements left over, the same cells would give 4.71 J/m², or less if those elements reacted in turn"]}, "run_times": ["structure search with the learned potential PET-MAD (85 atoms): 879 s on 16 vCPUs (AMD EPYC).", "r²SCAN relaxation in our DFT code (85 atoms): 128 s on 16 vCPUs (AMD EPYC).", "r²SCAN single point in our DFT code (85 atoms): 77 s on 16 vCPUs (AMD EPYC)."]}